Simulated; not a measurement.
{"step": "H2* + Cl* → HCl* + H*", "covered_by": "Cl*, 7 in the cell, or 6.9 a nm²", "face": "Ru(0001)", "about": "Part of a network of reactions for the thermal atomic layer deposition of Ru on itself. The slab was cut from the crystal at rev-vdW-DF2's lattice (a = 2.711, c = 4.276 Å), and is 6.4 Å thick, with its lowest 50% of atoms held. In rev-vdW-DF2's tests of this slab with Cl, CO and an adatom, a finer k-mesh than the energies' moved an energy of adsorption by up to 0.01 eV (0.5%), a wider cell (where the site was the same) by 0.01 eV (0.6%), and more held layers by 0.07 eV (3.3%), where the percentages are of those energies' mean size.", "method": "Plane-wave PAW DFT in our DFT code. rev-vdW-DF2 made the structures and vibrations, from starts that learned potentials proposed, and r²SCAN+rVV10, optB88-vdW and RPBE are single points on those structures. optB88-vdW is close kin to rev-vdW-DF2, so their agreement shows little. RPBE has no dispersion, so it binds large fragments too weakly, to the slab and to each other. A star marks what is adsorbed. Energies are electronic, with no zero-point energy unless they say so. PET-MAD ran with D3 dispersion. The slab is Ru64, with its lowest 32 atoms held, in a cell of 1.02 nm² by 22.5 Å, with a dipole correction. Its k-mesh is 2×2 shifted for structures and 3×3 shifted for energies, which are extrapolated from a Gaussian smearing of 0.2 eV. Each energy had a search for lower electronic states. rev-vdW-DF2's also tested for a magnet, and the other methods have spin only where it found one. In a bond or a structure the slab's atoms are marked (s) and the layer's (l), and z is from the slab's highest atom under the layer alone. Atoms count as bonded within 1.22 times the sum of their covalent radii plus 0.1 Å, and hollows of different stacking aren't told apart. Wavenumbers are with the slab held still, so by the reduced mass the stretch of a bond to one of its atoms is too low, by up to about half where that atom is much the lighter. The layer is held still too, so the stretch of a heavy atom's bond to one of its light atoms can be several times too low. The layer's copies are spectators, and whatever the equation names is added to them. Every structure has that same count, which stay whole on the slab but are arranged anew, and its energy is taken against the layer alone, as its own search arranged it, which needn't be the lowest way. What is added can squeeze the spectators into the rest of a small cell, which can cost more than on a wide face at this coverage. Only a metal atom that is added, bare or in a complex, may bond to spectators, and not if one of its ligands is their like. Any other bond to one counts as another species, and so as another step. Whether such a layer would form, or last at a process's temperature, isn't tested here. Each reactant and product is at its lowest found, in a cell of its own with the whole layer. But H2* was sought by landing the free molecule, so a lower form may lie behind a barrier. A path may pass through such a form, and the values still count from the given one.", "the_layer_alone_in_rev-vdW-DF2": {"copies_by_their_bonds": {"Cl to 2 Ru": 6, "Cl to 3 Ru": 1}}, "search": "The learned potential PET-MAD began 18 scans and 40 guesses with the bonds half made, tried tops in 32 further arrangements of the spectators, and refined the lowest. DFT tried 3 of its lowest paths, and a lower one may exist. Moves between sites, of the spectators too, are taken to be faster than the step.", "known_errors": ["Against 15 barriers of small molecules on Ru, Rh, Ir and NiAl, derived from measurements (three are those of functionals that match molecular beams, one of them RPBE), the mean absolute error was 0.41 eV (46% of the mean size) in rev-vdW-DF2, 0.50 (55%) in r²SCAN+rVV10, 0.35 (39%) in optB88-vdW and 0.16 (18%) in RPBE. On average rev-vdW-DF2 put the 7 from the gas 0.56 eV (77%) too low, the 5 splittings on the surface 0.29 eV (31%) too low and the 3 recombinations 0.28 eV (22%) too high. In rev-vdW-DF2, 29 differences between them of over 0.2 eV (0.87 on average) were 58% off, and 86% had the right sign. So rev-vdW-DF2 missed our pass mark (0.2 eV and 25%, with differences under 50% off and 85% right in sign). RPBE met it. Trends between faces are barely tested. No measured case had a halogen, a precursor or a large ligand, or was on Mo or a silicide.", "That check is of clean faces. Among spectators only two values were checked, water's binding among O on Ru and CO's barrier to burning among O on Rh (with 0.44 of a layer, against the measured 0.5), and the mean absolute error was 0.18 eV (20% of the mean size) in rev-vdW-DF2, 0.33 (37%) in r²SCAN+rVV10, 0.18 (21%) in optB88-vdW and 0.27 (30%) in RPBE. These are too few for a pass.", "A lower arrangement may exist. A fragment that is no step's reactant has seldom had such a start.", "Of 161 random states and tops on covered faces, a search twice as long from another seed found one lower by over 0.1 eV for 29 (18%), by 1.12 eV at most, and only a higher one for 25. It found one for 1 of the 2 that had none.", "In 14 random cases with no spin in the narrower cells, VASP's r²SCAN+rVV10 gave the saddles' heights over their two ends within 0.008 eV of this program's on average (1.0% of their mean size), and 0.04 eV at worst."], "outcome": "The top is a saddle that was converged on DFT's forces, with a negative curvature along its mode. DFT relaxations from its two sides gave the structures before and after it. Those could stop at 0.05 eV/Å, so either may be a shelf and no true minimum.", "top_above_the_reactants_eV": {"covered": {"rev-vdW-DF2": 1.04, "r²SCAN+rVV10": 1.03, "optB88-vdW": 1.07, "RPBE": 1.05, "range": "0.04 eV, 4% of their mean size (0.04 eV without RPBE)"}}, "top_above_the_products_eV": {"covered": {"rev-vdW-DF2": 0.84, "r²SCAN+rVV10": 0.87, "optB88-vdW": 0.82, "RPBE": 1.26, "range": "0.44 eV, 46% of their mean size (0.05 eV without RPBE)"}}, "reaction_energy_eV": {"covered": {"rev-vdW-DF2": 0.2, "r²SCAN+rVV10": 0.17, "optB88-vdW": 0.25, "RPBE": -0.22, "range": "0.47 eV, 224% of their mean size (0.08 eV without RPBE)", "signs": "differ, but only by RPBE's"}, "clean": {"rev-vdW-DF2": 1.29, "r²SCAN+rVV10": 1.42, "optB88-vdW": 1.25, "RPBE": 1.13}}, "rates": {"about": "By transition-state theory, at kT/h over the highest in free energy of the top and the two sides, with no tunnelling, diffusion or count of equivalent paths. Where two fragments meet, a constant is per site, and is to be multiplied by both coverages. The adsorbate's atoms vibrate harmonically on a rigid slab, with imaginary modes and those under 50 cm⁻¹ raised to that, which understates the entropy of what is loosely bound. They leave out the layer's own vibrations and the entropy of its arrangements.", "°C": [200, 300, 400], "forward": {"rev-vdW-DF2_zero_point_change_to_the_top_eV": 0.04, "rev-vdW-DF2_prefactor_over_the_top_at_300_°C_per_s": "8.3e+09", "log10_rate_constant_per_s": {"rev-vdW-DF2": [-1.4, 0.4, 1.7], "r²SCAN+rVV10": [-1.3, 0.5, 1.7], "optB88-vdW": [-1.8, 0.1, 1.4], "RPBE": [-1.5, 0.3, 1.6], "range": [0.5, 0.4, 0.3], "range_without_RPBE": [0.5, 0.4, 0.3]}}, "backward": {"rev-vdW-DF2_zero_point_change_to_the_top_eV": -0.03, "rev-vdW-DF2_prefactor_over_the_top_at_300_°C_per_s": "5.9e+11", "log10_rate_constant_per_s": {"rev-vdW-DF2": [3.2, 4.7, 5.7], "r²SCAN+rVV10": [2.9, 4.4, 5.5], "optB88-vdW": [3.4, 4.8, 5.9], "RPBE": [-1.4, 0.9, 2.5], "range": [4.8, 3.9, 3.4], "range_without_RPBE": [0.5, 0.4, 0.4]}}}, "in_rev-vdW-DF2": {"apart": {"H2*": "it lies clear of the slab", "Cl*": "Cl to 3 Ru", "HCl*": "it lies clear of the slab", "H*": "H to 3 Ru"}, "along_the_path": {"before": {"eV_against_the_top_on_the_structures_mesh": -0.64, "parting_H1–H2_Å": 0.85, "forming_H1–Cl3_Å": 2.41, "bonded": "H to 1 Ru (×2); Cl to 1 Ru"}, "top": {"eV_against_the_top_on_the_structures_mesh": 0.0, "parting_H1–H2_Å": 1.33, "forming_H1–Cl3_Å": 1.37, "bonded": "H to 1 Ru"}, "after": {"eV_against_the_top_on_the_structures_mesh": -0.33, "parting_H1–H2_Å": 1.58, "forming_H1–Cl3_Å": 1.31, "bonded": "H to 1 Ru"}}, "at_the_top": {"bonds_to_the_slab_Å": {"H2–Ru(s)": [1.66]}, "own_bonds_Å": {"H1–Cl3": 1.37}, "bader_charge_e": -0.26, "bader_charges_e": {"H1": 0.31, "H2": -0.2, "Cl3": -0.36}, "work_function_eV": {"the_layer_alone": 5.51, "with_it": 5.67}, "wavenumbers_cm-1": "49i 70 106 403 498 547 715 1623 1948", "to_the_nearest_spectators_Å": ["H2–Cl(l) 2.84", "H2–Cl(l) 3.10", "Cl3–Cl(l) 3.22"]}}, "notes": ["H2* is bound differently on the clean face (H to 1 Ru (×2)), so the two faces' values are of unlike states.", "HCl* is bound differently on the clean face (Cl to 1 Ru), so the two faces' values are of unlike states.", "The clean face's top is no saddle."], "doubts": ["Some of these results are doubtful; see the notes after them."], "notes_on_the_results": {"doubts": ["On PET-MAD 9 of 40 starts of H2* on the clean face broke up, so it may split as it lands. Its state is only the lowest that stayed whole.", "In rev-vdW-DF2 2 of 5 starts of HCl* didn't stay as they were. The lowest of those bonded to a spectator, or changed or pushed off one, 0.17 eV below the given state, which may be short-lived.", "In rev-vdW-DF2 2 of 5 starts of HCl* on the clean face didn't stay as they were. The lowest of those became Cl* + H*, 1.99 eV below the given state, which may be short-lived."]}, "run_times": ["a search for a fragment's layers with the learned potential PET-MAD (77 atoms): 969 s on 16 vCPUs (AMD EPYC).", "anneals by molecular dynamics, and relaxations with a learned potential, and not DFT (71 atoms): 131 s on one shared H100.", "relaxations with a learned potential, and not DFT (71 atoms): 1 s on one shared H100.", "rev-vdW-DF2 relaxation of a slab in our DFT code, 4 runs (71 atoms): 69 to 85 s each on 16 vCPUs (AMD EPYC).", "rev-vdW-DF2 single point on a slab in our DFT code, with a search for lower electronic states, 3 runs (71 to 74 atoms): 17 to 730 s each on 16 vCPUs (AMD EPYC, Intel Xeon).", "a search for a fragment's poses with the learned potential PET-MAD (66 atoms): 158 s on 16 vCPUs (AMD EPYC).", "a search for a step's saddles with the learned potential PET-MAD, 2 runs (67 to 74 atoms): 1,729 to 2,751 s each on 16 vCPUs (AMD EPYC, Intel Xeon).", "a search for a fragment's poses among spectators with the learned potential PET-MAD (73 atoms): 326 s on 16 vCPUs (AMD EPYC).", "rev-vdW-DF2 search for a saddle and its ends in our DFT code, with the learned potential PET-MAD choosing the steps (74 atoms): 5,375 s on 16 vCPUs (Intel Xeon).", "r²SCAN+rVV10 single point on a slab in our DFT code, with a search for lower electronic states, 2 runs (71 to 74 atoms): 113 to 169 s each on 16 vCPUs (AMD EPYC).", "optB88-vdW single point on a slab in our DFT code, with a search for lower electronic states, 2 runs (71 to 74 atoms): 39 to 64 s each on 16 vCPUs (AMD EPYC, Intel Xeon).", "RPBE single point on a slab in our DFT code, with a search for lower electronic states, 2 runs (71 to 74 atoms): 28 to 49 s each on 16 vCPUs (AMD EPYC).", "rev-vdW-DF2 force constants of an adsorbate by finite differences in our DFT code (74 atoms): 707 s on 16 vCPUs (Intel Xeon)."]}